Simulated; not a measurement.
{"formula": "BaMnS2", "space_group": "Pnma", "property": "dielectric response", "method": {"name": "r²SCAN+rVV10 finite displacements for the vibrations and the Born charges, by forces and Berry phases, and HSE06 perturbation theory for the electronic permittivity, at 0 K, in its magnetic order and averaged over that order's domains", "program": "dft", "known_error": "In our tests of this method on magnetic insulators in which HSE06 gave a value, most of them with a U, the electronic permittivity was typically 5% from the measured one (12 crystals, whose mean errors reached 10%), and the static one typically 7% (15, many measured at room temperature, whose mean errors reached 21%)."}, "notes": ["The indices and the reflectance, at normal incidence, hold well below the gap and above the vibrations, and the polarisability is by Clausius and Mossotti's relation. A single permittivity is a mean over directions, and the single index and the reflectance follow from the mean electronic permittivity. The principal indices are listed lowest first, and the birefringence is their spread.", "Tensors have x along a and y in the plane of a and b, and a Born tensor is that of the atom at its site's listed position, with a row for each direction of the field. An element's sites are numbered in the structure's order.", "The listed frequencies are harmonic, at Γ and transverse, with each degenerate set given once. Stability away from Γ wasn't calculated.", "The remaining notes are on the crystal's structure and ground state.", "Without a U, the gap in r²SCAN+rVV10 of a compound with moments on an open d shell can be several times too narrow.", "r²SCAN+rVV10 can choose the wrong magnetic order, or give one to a crystal that really has none."], "caution": "Some of these results are doubtful; see the notes after them.", "structure": {"cell": {"a": 6.96, "b": 4.102, "c": 13.968}, "sites": [["Ba", "4c", 0.2487, 0.25, 0.1261], ["Mn", "4c", 0.2506, 0.25, 0.8626], ["S", "4c", 0.001, 0.25, 0.7497], ["S", "4c", 0.2502, 0.25, 0.451]], "relaxed_in": "r²SCAN+rVV10", "starting_structure": "a calculated one from the Materials Project"}, "values": {"static_permittivity": null, "electronic_permittivity": 5.07, "ionic_permittivity": null, "refractive_index": 2.25, "principal_refractive_indices": [2.233, 2.258, 2.267], "birefringence": 0.034, "reflectance_below_the_gap": 0.148, "electronic_polarisability_Å3_per_formula_unit": 13.7, "static_permittivity_tensor": null, "electronic_permittivity_tensor": [[4.99, 0, 0], [0, 5.14, 0], [0, 0, 5.1]], "born_charges_e": [{"site": "Ba", "mean": 2.72, "tensor": [[2.55, 0, 0], [0, 2.66, 0], [0, 0, 2.94]]}, {"site": "Mn", "mean": 1.75, "tensor": [[1.67, 0, 0], [0, 2.03, 0], [0, 0, 1.55]]}, {"site": "S1", "mean": -2.18, "tensor": [[-2.64, 0, -0.46], [0, -1.71, 0], [-0.15, 0, -2.19]]}, {"site": "S2", "mean": -2.29, "tensor": [[-1.57, 0, 0], [0, -2.98, 0], [0, 0, -2.3]]}], "infrared_active_frequencies_cm-1": [27, 66, 96, 100, 119, 127, 163, 167, 179, 193, 224, 250, 287, 302, 353, 399], "permittivity_that_each_adds": null, "other_optical_frequencies_cm-1": [9, 62, 65, 69, 71, 79, 80, 80, 87, 89, 103, 103, 108, 123, 142, 143, 144, 163, 167, 180, 194, 229, 262, 264, 301, 305, 306, 353, 407], "highest_polar_longitudinal_frequency_cm-1": 411}, "ground_state": {"method": "r²SCAN+rVV10", "program": "dft", "energy_above_hull_meV_per_atom": 0, "magnetic_order": "antiferromagnetic"}, "notes_on_the_results": {"notes": ["Perturbation theory here doesn't take r²SCAN with spin, so the electronic permittivity is HSE06's, on the same structure. The field's k-mesh was a little too coarse. So HSE06's response is corrected by half of the change that PBEsol+U shows from that mesh to a converged one, since HSE06's electronic permittivity changed by about that share in our tests. Uncorrected, the mean electronic permittivity is 5.00.", "The static permittivity is too unsure to count as a result. It rests on a polar vibration so soft, at 27 cm⁻¹, that a small error in the forces would change it by more than a fifth. As calculated, the static permittivity would be 53.4 along a, 10.2 along b and 10.5 along c, with a mean of 24.7. The polar vibrations' mean frequency, weighted by what each adds and taken over inverse squares, is only roughly 31 cm⁻¹.", "The lowest optical vibration's kinetic energy is 78% Ba and 14% S, and the highest one's 83% S and 17% Mn.", "The lowest vibration at Γ, at 9 cm⁻¹, is too near zero to tell whether the crystal would distort.", "The structure's symmetry forbids piezoelectricity.", "For comparison, the crystal was relaxed again and calculated wholly in PBEsol, with a U of 3.9 eV on Mn, without dispersion forces. Its volume there is 0.9% larger. That gives a mean electronic permittivity of 5.60 and a static one of 12.3, with the lowest vibration at 27 cm⁻¹. That relaxation, and any run in PBEsol with phonons or Berry phases, count in this record's times, but not in its values.", "The remaining notes are on the crystal's structure and ground state.", "The crystal's structure is within 0.1 Å of space group Cmcm."]}, "run_times": {"this_property": ["r²SCAN+rVV10 finite-difference Γ-point phonons with their ground state (32 atoms, 24 k-points, spin-polarised): 71 min on 16 vCPUs (AMD EPYC).", "r²SCAN+rVV10 single point with Berry-phase polarisation, 49 runs (32 atoms, 60 k-points, spin-polarised): 5.2 to 18 min each on 16 vCPUs, summing to 7.4 h.", "HSE06 single point (32 atoms, 6 k-points, spin-polarised): 6.7 min on 16 vCPUs (AMD EPYC).", "HSE06 DFPT permittivity and Born charges with their ground state (32 atoms, 6 k-points, spin-polarised): 47 min on 32 vCPUs (AMD EPYC).", "PBEsol+U single point, 3 runs (32 atoms, spin-polarised): from 19 s to 53 s (both of those: 48 k-points) on 16 vCPUs (AMD EPYC), summing to 97 s.", "PBEsol+U single point with band energies, 4 runs (32 atoms, 48 k-points, spin-polarised): from 25 s (bands at 5 k-points) to 85 s (bands at 46 k-points) on 16 vCPUs (AMD EPYC), summing to 3.6 min.", "PBEsol+U DFPT permittivity and Born charges with their ground state (32 atoms, 6 k-points, spin-polarised): 3.2 min on 16 vCPUs (AMD EPYC).", "PBEsol+U DFPT permittivity and Born charges with their ground state (32 atoms, 24 k-points, 48-point k-mesh for the field's response in a reduced basis, spin-polarised): 8.4 min on 32 vCPUs (AMD EPYC).", "PBEsol+U relaxation (32 atoms, 18 k-points, spin-polarised, 16 steps): 6.5 min on 16 vCPUs (AMD EPYC).", "PBEsol+U DFPT Γ-point phonons, permittivity and Born charges with their ground state (32 atoms, 24 k-points, 48-point k-mesh for the field's response in a reduced basis, spin-polarised): 39 min on 32 vCPUs (AMD EPYC).", "Together these used 193 vCPU-hours."]}}